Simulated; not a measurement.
{"formula": "BaMoF5", "space_group": "C2/c", "property": "infrared spectrum", "method": {"name": "r²SCAN+U (U = 2.7 eV on Mo), from the harmonic vibrations at Γ and the Born charges, with those charges from Berry phases, and with the electronic permittivity in HSE06", "program": "dft", "known_error": "In our tests of r²SCAN on 200 measured infrared and Raman lines of 41 crystals, half of the frequencies were within 1.6% and nine in ten within 7%, soft ones worst, but no intensity was compared with a measurement; none of those tests was on a magnet."}, "notes": ["In our tests HSE06's electronic permittivity was 5% below the measured one in MnO, and 7 to 25% below PBEsol+U's in four oxides.", "By symmetry, the optical modes are 8Ag + 10Bg, seen in Raman spectra alone; and 10Au + 11Bu, seen in infrared spectra alone.", "Only a few kinds of bond are examined in naming a mode's motion, so it may also stretch others.", "The lines are at their harmonic, transverse frequencies. Stability away from Γ wasn't calculated. Intensities are areas, averaged over directions and for a mole of the formula as it's written. A relative one has the largest as 100, and is null where symmetry forbids the line. Brackets give the direction of the field that is absorbed. Only the main shares of the kinetic energy are given.", "The remaining notes are on the crystal's structure and ground state.", "The gap in r²SCAN+U may be too narrow, but a U on Mo or W can also open a gap in a crystal that is really a metal.", "r²SCAN+U can choose the wrong magnetic order, or give one to a crystal that really has none."], "caution": "Some of these results are doubtful; see the notes after them.", "values": {"infrared_active_lines": 21, "strongest_line_cm-1": 477, "its_intensity_km_per_mol": 724, "total_intensity_km_per_mol": 2059, "highest_polar_longitudinal_frequency_cm-1": 597, "lines": [{"frequency_cm-1": 29, "symmetry": "Bg", "relative_intensity": null, "raman_active": true, "kinetic_energy": "F 99%"}, {"frequency_cm-1": 38, "symmetry": "Ag", "relative_intensity": null, "raman_active": true, "kinetic_energy": "F 100%"}, {"frequency_cm-1": 46, "symmetry": "Bg", "relative_intensity": null, "raman_active": true, "kinetic_energy": "F 98%"}, {"frequency_cm-1": 82, "symmetry": "Bu (⊥ b)", "relative_intensity": 4, "raman_active": false, "kinetic_energy": "Ba 44%, F 33%, Mo 23%"}, {"frequency_cm-1": 82, "symmetry": "Ag", "relative_intensity": null, "raman_active": true, "kinetic_energy": "Ba 88%"}, {"frequency_cm-1": 94, "symmetry": "Ag", "relative_intensity": null, "raman_active": true, "kinetic_energy": "F 94%"}, {"frequency_cm-1": 102, "symmetry": "Bu (⊥ b)", "relative_intensity": 0, "raman_active": false, "kinetic_energy": "F 64%, Mo 31%"}, {"frequency_cm-1": 107, "symmetry": "Bg", "relative_intensity": null, "raman_active": true, "kinetic_energy": "Ba 98%"}, {"frequency_cm-1": 111, "symmetry": "Au (∥ b)", "relative_intensity": 4, "raman_active": false, "kinetic_energy": "F 62%, Mo 23%"}, {"frequency_cm-1": 128, "symmetry": "Au (∥ b)", "relative_intensity": 8, "raman_active": false, "kinetic_energy": "F 67%, Ba 25%"}, {"frequency_cm-1": 137, "symmetry": "Bg", "relative_intensity": null, "raman_active": true, "kinetic_energy": "Ba 86%"}, {"frequency_cm-1": 142, "symmetry": "Au (∥ b)", "relative_intensity": 1, "raman_active": false, "kinetic_energy": "F 67%, Mo 29%"}, {"frequency_cm-1": 142, "symmetry": "Bu (⊥ b)", "relative_intensity": 11, "raman_active": false, "kinetic_energy": "Ba 51%, F 36%"}, {"frequency_cm-1": 158, "symmetry": "Ag", "relative_intensity": null, "raman_active": true, "kinetic_energy": "F 99%"}, {"frequency_cm-1": 166, "symmetry": "Bu (⊥ b)", "relative_intensity": 1, "raman_active": false, "kinetic_energy": "F 69%, Mo 27%"}, {"frequency_cm-1": 174, "symmetry": "Bg", "relative_intensity": null, "raman_active": true, "kinetic_energy": "F 93%"}, {"frequency_cm-1": 178, "symmetry": "Ag", "relative_intensity": null, "raman_active": true, "kinetic_energy": "F 98%"}, {"frequency_cm-1": 179, "symmetry": "Bu (⊥ b)", "relative_intensity": 0, "raman_active": false, "kinetic_energy": "F 90%"}, {"frequency_cm-1": 182, "symmetry": "Au (∥ b)", "relative_intensity": 1, "raman_active": false, "kinetic_energy": "F 67%, Mo 19%"}, {"frequency_cm-1": 183, "symmetry": "Bg", "relative_intensity": null, "raman_active": true, "kinetic_energy": "F 99%"}, {"frequency_cm-1": 198, "symmetry": "Bu (⊥ b)", "relative_intensity": 0, "raman_active": false, "kinetic_energy": "F 74%, Mo 25%"}, {"frequency_cm-1": 210, "symmetry": "Au (∥ b)", "relative_intensity": 0, "raman_active": false, "kinetic_energy": "F 64%, Mo 36%"}, {"frequency_cm-1": 216, "symmetry": "Bg", "relative_intensity": null, "raman_active": true, "kinetic_energy": "F 95%"}, {"frequency_cm-1": 235, "symmetry": "Au (∥ b)", "relative_intensity": 0, "raman_active": false, "kinetic_energy": "F 54%, Mo 46%"}, {"frequency_cm-1": 236, "symmetry": "Bu (⊥ b)", "relative_intensity": 0, "raman_active": false, "kinetic_energy": "F 69%, Mo 27%"}, {"frequency_cm-1": 237, "symmetry": "Ag", "relative_intensity": null, "raman_active": true, "kinetic_energy": "F 97%"}, {"frequency_cm-1": 238, "symmetry": "Au (∥ b)", "relative_intensity": 0, "raman_active": false, "kinetic_energy": "F 93%"}, {"frequency_cm-1": 246, "symmetry": "Bu (⊥ b)", "relative_intensity": 24, "raman_active": false, "kinetic_energy": "F 82%"}, {"frequency_cm-1": 325, "symmetry": "Au (∥ b)", "relative_intensity": 4, "raman_active": false, "kinetic_energy": "F 52%, Mo 48%"}, {"frequency_cm-1": 423, "symmetry": "Bu (⊥ b)", "relative_intensity": 53, "raman_active": false, "kinetic_energy": "F 84%, Mo 16%", "motion": "stretches Mo–F"}, {"frequency_cm-1": 431, "symmetry": "Au (∥ b)", "relative_intensity": 68, "raman_active": false, "kinetic_energy": "F 69%, Mo 31%", "motion": "stretches Mo–F"}, {"frequency_cm-1": 432, "symmetry": "Bu (⊥ b)", "relative_intensity": 0, "raman_active": false, "kinetic_energy": "F 70%, Mo 30%", "motion": "stretches Mo–F"}, {"frequency_cm-1": 434, "symmetry": "Bg", "relative_intensity": null, "raman_active": true, "kinetic_energy": "F 100%", "motion": "stretches Mo–F"}, {"frequency_cm-1": 447, "symmetry": "Ag", "relative_intensity": null, "raman_active": true, "kinetic_energy": "F 100%", "motion": "stretches Mo–F"}, {"frequency_cm-1": 468, "symmetry": "Bg", "relative_intensity": null, "raman_active": true, "kinetic_energy": "F 100%", "motion": "stretches Mo–F"}, {"frequency_cm-1": 477, "symmetry": "Bu (⊥ b)", "relative_intensity": 100, "raman_active": false, "kinetic_energy": "F 71%, Mo 29%", "motion": "stretches Mo–F"}, {"frequency_cm-1": 511, "symmetry": "Au (∥ b)", "relative_intensity": 2, "raman_active": false, "kinetic_energy": "F 76%, Mo 24%", "motion": "stretches Mo–F"}, {"frequency_cm-1": 544, "symmetry": "Ag", "relative_intensity": null, "raman_active": true, "kinetic_energy": "F 100%", "motion": "stretches Mo–F"}, {"frequency_cm-1": 557, "symmetry": "Bg", "relative_intensity": null, "raman_active": true, "kinetic_energy": "F 99%", "motion": "stretches Mo–F"}]}, "structure": {"cell": {"a": 10.001, "b": 7.269, "c": 8.281, "beta": 114.44}, "sites": [["Ba", "4e", 0, 0.4558, 0.25], ["Mo", "4a", 0, 0, 0], ["F", "4e", 0, 0.067, 0.25], ["F", "8f", 0.0095, 0.2823, 0.9725], ["F", "8f", 0.2225, 0.019, 0.6128]], "relaxed_in": "r²SCAN+U (U = 2.7 eV on Mo)", "starting_structure": "a calculated one from the Alexandria database"}, "ground_state": {"method": "r²SCAN+U", "program": "dft", "energy_above_hull_meV_per_atom": 45, "magnetic_order": "antiferromagnetic"}, "notes_on_the_results": {"notes": ["The Born charges, as means over directions and each element's atoms, are 2.69 for Ba, 3.31 for Mo and −1.20 for F. A line's dipole needn't follow from the mean Born charges, since their principal values run from −2.43 to −0.41 for F.", "The lowest vibration at Γ, at 29 cm⁻¹, is too near zero to tell whether the crystal would distort.", "The remaining notes are on the crystal's structure and ground state.", "The crystal lies 45 meV per atom above another structure of this formula, one built by analogy with a form of BaCrF₅, in space group P2_12_12_1."]}, "run_times": {"this_property": ["r²SCAN+U finite-difference Γ-point phonons with their ground state (14 atoms, 45 k-points, spin-polarised): 5.3 min on 16 vCPUs (Intel Xeon).", "r²SCAN+U single point with Berry-phase polarisation, 22 runs (14 atoms, 48 k-points, spin-polarised): 5 to 16 s each on 16 vCPUs, summing to 3.8 min.", "HSE06 single point (14 atoms, 12 k-points, spin-polarised): 11 s on 16 vCPUs (AMD EPYC).", "HSE06 DFPT permittivity and Born charges with their ground state (14 atoms, 12 k-points, further k-points of its own for the field's response, spin-polarised): 2.9 min on 16 vCPUs (AMD EPYC).", "Together these used 3.3 vCPU-hours."]}}